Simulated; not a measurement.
{"material": "amorphous SiO₂/largely crystalline HfO₂ with an oxide layer of 50% Gd and 50% P", "family": "dipole layers between amorphous silica and largely crystalline hafnia", "design": {"dopant": "P", "codopant": "Gd", "share": 50}, "added_cations_1e14_per_cm2": {"Gd": 3.63, "P": 3.63}, "method": "Learned potentials made this structure. NEP89 quenched the two films, and PET-MAD relaxed them, and then, with every mass set to 25 u, melted the middle of the stack at 5000 K, held it at 3200 K for 4.5 ps, cooled it to 1400 K in 9 ps and then to 100 K, and relaxed it. r²SCAN in VASP at 420 eV (PAW, Γ point, dipole correction) then relaxed it for up to 12 steps, towards 0.12 eV/Å. Atoms tagged 0 stayed where the potentials put them, and those tagged 2 moved as one body. A threshold shift is the vacuum step of a blank, which is the same stack with a layer of HfO₂, less this stack's. The learned potential is poor for open 4f shells, so it melted Y in place of Gd, and only the DFT relaxation tells the two apart. There Gd is trivalent, with its 4f electrons held in the core, so their levels are left out of the gap. In trials with P alone, no chain of bonds joined the silica to the hafnia in 3 of 16 cells. The shift of such a cell is that of two separate faces with the oxide between them, and not of a bonded gate stack. Our DFT code has no PAW file of Eu, Gd or Yb with 4f in the core, so VASP calculated these cells. The undoped ones are our DFT code's.", "check_against_measurements": "This method missed its check: for six elements, differences between mean shifts were 0.32 V off, where 0.25 was allowed and predicting no change gives 0.44. That supports a large change's direction, and not its size. The other quantities are unchecked. Measured with Gd alone, in other stacks: about −0.35 V from a cap of unknown dose, though +0.11 V without the gate's silicon overlayer (Caraveo-Frescas et al., Applied Physics Letters, 2012). No measured shift was compared for P.", "limits": "There is no silicon channel, gate metal or fixed charge, and the layer was put at the interface by hand. The potentials have no explicit long-range electrostatics. PET-MAD's energies favour large dipoles more than r²SCAN's do, so it probably exaggerates differences between layers. The slab's free faces can set its gap. The melt's height is fixed by an assumed volume for each oxide, which the added thickness mostly repeats.", "note": "This is one small glass. Its step scatters from glass to glass by 0.6 to 1.2 V, depending on the layer, so only the mean of many is a prediction. A state's shares are of its weight inside VASP's PAW spheres, and another division would give other shares.", "zero_of_the_shifts": "The blank only adds HfO₂ to HfO₂, which should shift nothing, yet its vacuum step lies 0.26 ± 0.05 V from that of the stack with no layer, for an unknown cause. So the zero of these shifts is unsure by about that much, and those from the blank were mostly more negative than the measured ones.", "threshold_shift_of_all_cells_V": {"mean": -0.364, "standard_error": 0.089, "cells": 127, "mean_from_the_stack_with_no_layer": -0.092}, "r2SCAN": {"vacuum_step_hafnia_less_silica_eV": -1.742, "slab_gap_eV": 3.702, "highest_filled_state_shares": {"O": 0.97, "Si": 0.01, "Hf": 0.0, "Gd": 0.03, "P": 0.0}, "lowest_empty_state_shares": {"O": 0.54, "Si": 0.41, "Hf": 0.0, "Gd": 0.05, "P": 0.0}, "threshold_shift_V": 0.183, "largest_force_left_eV_per_angstrom": 0.435, "dopants": {"Gd": {"effective_coordination_number": 5.13, "oxygen_bond_angstrom": 2.291, "share_of_its_oxygens_on_Si": 0.52, "share_of_its_oxygens_on_Hf": 0.26}, "P": {"effective_coordination_number": 3.86, "oxygen_bond_angstrom": 1.534, "share_of_its_oxygens_on_Si": 0.07, "share_of_its_oxygens_on_Hf": 0.53}}, "Si_O_Si_bridges": 42, "oxygens_on_one_Si": 11, "O_O_bonds": 0}, "structure_from_the_learned_potentials": {"cell_angstrom": [10.5, 10.5, 30.0], "elements": "O O Si O O O O Si Si O O Si O O O Si O O Si Si Si O O Si O O O Si O O Si Si O O O O O Si Si O O O Si Si O O Si O O Si O O O O O O O O O Si O Si Si O O O O Si Si O O Si O Hf O Hf O Hf Hf O O Hf Hf O O O O Hf O O O O O O O Hf O Hf O Hf O Hf O O Hf O O Hf O O O Hf O Hf O O O O O Hf O O O Hf O O O O Hf Hf O Hf Hf Hf O O O Hf O O O O O Hf O O Gd O P P O O O Gd O O O O O P O P O O Gd O O Gd", "tags": "011101000101001110010010000011001100010010101110111010100001101011110111112211121121222211222112111112122111222222221111121112121221121222211222111111111111111111111111", "positions_angstrom": [[2.293, 9.936, 7.274], [7.523, 0.546, 10.288], [6.163, 4.026, 11.949], [2.498, 3.281, 13.738], [10.026, 10.475, 7.479], [7.084, 5.162, 12.62], [7.614, 9.796, 6.17], [3.198, 8.731, 6.68], [0.568, 2.601, 8.747], [2.016, 2.209, 16.131], [9.346, 1.275, 5.382], [3.494, 1.017, 11.266], [1.461, 1.271, 8.755], [9.196, 4.045, 5.514], [1.783, 4.804, 15.84], [5.274, 5.438, 9.476], [7.704, 9.012, 11.85], [6.15, 9.936, 8.326], [1.002, 10.329, 8.174], [7.356, 1.569, 13.547], [3.392, 6.002, 7.556], [3.493, 7.612, 7.833], [6.419, 0.354, 14.152], [0.441, 7.893, 5.88], [5.853, 1.203, 6.364], [0.282, 7.858, 7.521], [1.754, 5.787, 7.622], [6.083, 5.442, 6.822], [7.562, 7.217, 14.198], [4.792, 0.304, 10.492], [0.398, 6.431, 8.332], [9.341, 2.633, 6.303], [4.786, 2.636, 14.913], [3.129, 2.426, 10.638], [2.081, 8.043, 5.608], [0.166, 2.857, 7.205], [4.703, 9.292, 6.198], [4.037, 2.778, 13.523], [6.062, 10.117, 6.71], [10.09, 9.16, 5.298], [0.092, 3.102, 14.619], [6.029, 2.026, 8.825], [9.16, 3.505, 15.224], [9.2, 10.286, 6.074], [1.098, 9.311, 9.412], [0.682, 3.709, 9.796], [0.933, 9.608, 10.991], [9.614, 5.577, 7.736], [0.77, 8.24, 11.832], [1.604, 3.418, 15.068], [10.003, 10.38, 11.003], [6.267, 6.156, 8.264], [6.126, 4.306, 10.328], [4.55, 5.86, 6.355], [2.225, 10.485, 11.43], [10.116, 6.56, 5.368], [7.469, 5.895, 6.048], [5.995, 3.833, 6.825], [8.076, 2.392, 7.283], [6.091, 0.554, 9.537], [4.009, 1.322, 12.798], [9.087, 5.544, 6.159], [8.447, 10.374, 11.457], [3.85, 4.76, 8.526], [1.449, 5.652, 12.074], [9.427, 6.36, 12.362], [4.367, 6.17, 10.538], [0.349, 6.676, 11.59], [6.465, 2.39, 7.308], [6.658, 2.557, 12.426], [0.28, 6.554, 9.916], [8.246, 5.992, 13.414], [6.462, 5.008, 21.106], [8.449, 0.803, 20.621], [4.733, 0.604, 22.692], [8.225, 1.866, 24.271], [2.911, 9.953, 21.011], [1.263, 5.828, 20.464], [4.31, 3.602, 19.734], [6.471, 3.017, 24.7], [9.249, 3.735, 16.835], [6.795, 8.964, 19.107], [9.971, 4.451, 23.169], [1.083, 1.98, 18.47], [4.733, 5.853, 22.687], [9.978, 0.575, 24.645], [1.222, 0.609, 22.688], [4.727, 7.113, 24.268], [4.627, 5.516, 19.28], [8.356, 7.604, 18.599], [9.981, 8.266, 24.698], [8.229, 8.582, 22.885], [4.73, 8.58, 22.88], [6.663, 10.13, 21.023], [8.398, 4.936, 18.888], [4.726, 1.866, 24.271], [5.584, 2.328, 20.671], [4.969, 6.614, 20.774], [5.973, 0.575, 18.799], [1.501, 6.485, 16.778], [2.89, 7.211, 20.709], [1.223, 1.866, 24.27], [3.69, 7.524, 17.56], [1.222, 3.333, 22.878], [1.224, 7.116, 24.265], [4.808, 8.813, 19.701], [8.53, 10.048, 19.042], [9.88, 3.557, 18.961], [6.482, 0.575, 24.643], [4.725, 3.327, 22.876], [2.975, 5.824, 24.63], [9.978, 9.703, 23.172], [8.221, 5.859, 22.688], [2.974, 4.446, 23.166], [8.223, 3.332, 22.88], [1.217, 5.857, 22.685], [10.194, 6.866, 16.517], [2.843, 4.555, 21.022], [0.849, 4.874, 18.707], [10.041, 8.606, 19.355], [10.03, 7.175, 20.702], [2.975, 8.264, 24.696], [3.085, 1.875, 20.366], [4.758, 0.59, 20.594], [9.976, 4.627, 20.945], [6.476, 5.824, 24.644], [6.784, 7.5, 20.559], [6.475, 8.265, 24.702], [2.84, 8.624, 19.33], [6.481, 9.699, 23.174], [8.233, 0.608, 22.69], [1.337, 0.902, 20.478], [8.215, 5.997, 20.547], [6.474, 4.45, 23.171], [10.086, 2.024, 20.476], [9.973, 3.017, 24.698], [2.975, 0.574, 24.639], [8.227, 7.113, 24.272], [2.974, 3.015, 24.696], [8.738, 5.023, 14.692], [9.985, 9.945, 21.044], [1.228, 8.583, 22.874], [9.972, 5.825, 24.64], [2.978, 9.699, 23.171], [3.132, 3.354, 18.074], [3.315, 0.862, 17.734], [5.03, 0.827, 15.958], [4.598, 4.0, 12.513], [2.406, 2.088, 17.64], [3.49, 8.392, 14.696], [1.197, 9.875, 19.117], [3.943, 8.372, 13.263], [6.031, 6.375, 17.12], [2.746, 4.518, 10.865], [7.05, 1.389, 16.809], [8.545, 0.855, 12.746], [4.79, 7.548, 15.332], [7.968, 2.167, 19.074], [8.032, 2.516, 14.67], [6.707, 1.869, 18.19], [3.604, 9.754, 15.343], [5.1, 7.525, 16.882], [2.262, 7.626, 15.18], [1.261, 7.394, 18.726], [8.286, 5.982, 16.904], [5.848, 8.849, 17.2], [5.738, 3.03, 18.18], [6.269, 8.717, 13.329]]}, "structure_after_r2SCAN": {"cell_angstrom": [10.5, 10.5, 30.0], "elements": "O O Si O O O O Si Si O O Si O O O Si O O Si Si Si O O Si O O O Si O O Si Si O O O O O Si Si O O O Si Si O O Si O O Si O O O O O O O O O Si O Si Si O O O O Si Si O O Si O Hf O Hf O Hf Hf O O Hf Hf O O O O Hf O O O O O O O Hf O Hf O Hf O Hf O O Hf O O Hf O O O Hf O Hf O O O O O Hf O O O Hf O O O O Hf Hf O Hf Hf Hf O O O Hf O O O O O Hf O O Gd O P P O O O Gd O O O O O P O P O O Gd O O Gd", "tags": "011101000101001110010010000011001100010010101110111010100001101011110111112211121121222211222112111112122111222222221111121112121221121222211222111111111111111111111111", "positions_angstrom": [[2.293, 9.936, 7.274], [7.648, 0.602, 10.186], [6.252, 4.185, 11.85], [2.598, 3.552, 13.513], [10.026, 10.475, 7.479], [7.074, 5.396, 12.529], [7.614, 9.796, 6.17], [3.198, 8.731, 6.68], [0.568, 2.601, 8.747], [2.084, 2.672, 15.923], [9.346, 1.275, 5.382], [3.601, 1.086, 11.261], [1.461, 1.271, 8.755], [9.196, 4.045, 5.514], [1.862, 5.25, 15.546], [5.264, 5.468, 9.447], [7.843, 9.149, 11.815], [6.15, 9.936, 8.326], [1.002, 10.329, 8.174], [7.537, 1.792, 13.43], [3.392, 6.002, 7.556], [3.493, 7.612, 7.833], [6.585, 0.621, 14.085], [0.441, 7.893, 5.88], [5.853, 1.203, 6.364], [0.282, 7.858, 7.521], [1.754, 5.787, 7.622], [6.083, 5.442, 6.822], [7.574, 7.45, 14.151], [4.944, 0.333, 10.591], [0.398, 6.431, 8.332], [9.341, 2.633, 6.303], [4.847, 2.933, 14.834], [3.229, 2.465, 10.574], [2.081, 8.043, 5.608], [0.166, 2.857, 7.205], [4.703, 9.292, 6.198], [4.124, 2.964, 13.428], [6.062, 10.117, 6.71], [10.09, 9.16, 5.298], [0.19, 3.503, 14.36], [6.029, 2.026, 8.825], [9.285, 3.818, 15.071], [9.2, 10.286, 6.074], [1.159, 9.307, 9.404], [0.679, 3.712, 9.797], [1.048, 9.678, 10.969], [9.614, 5.577, 7.736], [0.852, 8.325, 11.818], [1.69, 3.847, 14.811], [10.141, 10.492, 10.952], [6.267, 6.156, 8.264], [6.21, 4.388, 10.238], [4.55, 5.86, 6.355], [2.34, 10.549, 11.399], [10.116, 6.56, 5.368], [7.469, 5.895, 6.048], [5.995, 3.833, 6.825], [8.076, 2.392, 7.283], [6.166, 0.566, 9.53], [4.088, 1.471, 12.79], [9.087, 5.544, 6.159], [8.586, 10.497, 11.377], [3.85, 4.76, 8.526], [1.408, 5.725, 12.145], [9.406, 6.576, 12.259], [4.366, 6.209, 10.511], [0.381, 6.78, 11.579], [6.465, 2.39, 7.308], [6.809, 2.744, 12.317], [0.345, 6.575, 9.916], [8.231, 6.24, 13.301], [6.68, 5.646, 20.835], [8.646, 1.399, 20.363], [4.942, 1.255, 22.404], [8.434, 2.516, 23.983], [3.108, 10.573, 20.73], [1.446, 6.45, 20.199], [4.455, 4.199, 19.426], [6.68, 3.668, 24.412], [9.452, 4.082, 16.672], [6.971, 9.548, 18.86], [10.18, 5.102, 22.881], [1.254, 2.563, 18.266], [4.942, 6.504, 22.398], [10.187, 1.226, 24.357], [1.431, 1.26, 22.4], [4.936, 7.764, 23.98], [4.791, 6.106, 19.035], [8.521, 8.177, 18.368], [10.19, 8.917, 24.41], [8.438, 9.232, 22.597], [4.939, 9.231, 22.592], [6.839, 10.768, 20.744], [8.61, 5.506, 18.638], [4.935, 2.516, 23.983], [5.722, 2.958, 20.369], [5.142, 7.242, 20.494], [6.081, 1.168, 18.514], [1.574, 6.867, 16.614], [3.068, 7.821, 20.438], [1.432, 2.517, 23.982], [3.836, 8.104, 17.382], [1.431, 3.984, 22.59], [1.433, 7.767, 23.977], [4.982, 9.38, 19.444], [8.693, 10.63, 18.805], [10.067, 4.124, 18.716], [6.691, 1.226, 24.355], [4.934, 3.978, 22.588], [3.184, 6.475, 24.342], [10.187, 10.354, 22.884], [8.43, 6.51, 22.4], [3.183, 5.097, 22.878], [8.432, 3.983, 22.592], [1.426, 6.508, 22.397], [10.308, 7.289, 16.293], [3.021, 5.178, 20.74], [1.052, 5.458, 18.423], [10.21, 9.194, 19.095], [10.212, 7.79, 20.446], [3.184, 8.914, 24.408], [3.246, 2.492, 20.111], [4.921, 1.216, 20.325], [10.194, 5.255, 20.681], [6.685, 6.475, 24.356], [6.969, 8.12, 20.314], [6.684, 8.916, 24.414], [3.001, 9.216, 19.054], [6.69, 10.35, 22.886], [8.442, 1.259, 22.401], [1.514, 1.496, 20.208], [8.401, 6.622, 20.26], [6.683, 5.101, 22.882], [10.264, 2.622, 20.222], [10.182, 3.668, 24.41], [3.184, 1.225, 24.35], [8.436, 7.764, 23.984], [3.183, 3.666, 24.408], [8.759, 5.304, 14.573], [10.185, 10.563, 20.779], [1.436, 9.234, 22.586], [10.181, 6.476, 24.352], [3.187, 10.35, 22.883], [3.311, 3.872, 17.766], [3.414, 1.363, 17.552], [5.222, 1.151, 15.926], [4.703, 4.127, 12.395], [2.547, 2.611, 17.394], [3.526, 8.815, 14.536], [1.359, 10.451, 18.875], [3.937, 8.74, 13.099], [6.156, 6.95, 16.986], [2.726, 4.567, 10.907], [7.296, 1.931, 16.631], [8.689, 1.031, 12.624], [4.878, 8.008, 15.161], [8.103, 2.76, 18.891], [8.226, 2.776, 14.497], [6.883, 2.462, 17.961], [3.707, 10.175, 15.162], [5.218, 8.065, 16.694], [2.334, 8.051, 15.06], [1.412, 7.972, 18.478], [8.352, 6.475, 16.615], [5.994, 9.395, 16.946], [5.936, 3.633, 17.895], [6.294, 9.014, 13.226]]}, "run_times": ["melt and quench of 2 cells with the learned potential PET-MAD, 64 runs (168 atoms): 2,026 to 5,715 s each on 4 vCPUs (AMD EPYC, Intel Xeon).", "r²SCAN relaxation in VASP, 127 runs (168 atoms): 1,042 to 12,945 s each on 16 vCPUs (AMD EPYC, Intel Xeon).", "HSE06 single point in VASP, 4 runs (168 atoms): 2,112 to 3,821 s each on 16 vCPUs (AMD EPYC)."]}